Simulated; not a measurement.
{"formula": "Ca2Ir3PdGa4", "space_group": "P-4m2", "property": "Bader charges", "method": {"name": "r²SCAN, with Bader's analysis of the density", "program": "our DFT code", "known_error": "In our tests on over 100 crystals, our DFT code's and VASP's mean charges of an element differed by 0.01 e in the median, and by about 0.3 e at most, in perchlorates, where our DFT code's match a calculation with all the electrons."}, "notes": ["Sites are numbered by element in the order of the structure's list, and are given only where an element's atoms differ by 0.05 e or more.", "A Bader charge is not an oxidation state: in a salt it's usually smaller, and in an alloy it also counts how the atoms share the space.", "Our own script averages the atoms' charges, and gives any maximum of the density on a bond between two like atoms of a non-metal or metalloid to those atoms.", "Electrons between the atoms, as in an electride, count as an atom's unless the density has a maximum there.", "The values leave out spin–orbit coupling."], "values": {"mean_charges_e": {"Ca": 1.46, "Ir": -1.37, "Pd": -0.6, "Ga": 0.45}, "charges_of_unlike_sites_e": {"Ir1": -1.09, "Ir2": -1.51, "Ga1": 0.51, "Ga2": 0.52, "Ga3": 0.38}, "mean_basin_volumes_Å3": {"Ca": 13.4, "Ir": 26.1, "Pd": 20.0, "Ga": 14.3}}, "structure": {"cell": {"a": 4.209, "c": 10.284}, "sites": [["Ca", "2g", 0, 0.5, 0.2488], ["Ir", "1a", 0, 0, 0], ["Ir", "2g", 0, 0.5, 0.6318], ["Pd", "1b", 0.5, 0.5, 0], ["Ga", "1c", 0.5, 0.5, 0.5], ["Ga", "1d", 0, 0, 0.5], ["Ga", "2g", 0, 0.5, 0.8704]], "relaxed_in": "r²SCAN", "starting_structure": "a calculated one from the Alexandria database"}, "ground_state": {"method": "r²SCAN", "program": "our DFT code", "energy_above_hull_meV_per_atom": 0, "magnetic_order": "none"}, "run_times": {"this_property": ["Our DFT code, r²SCAN single point with Bader charges (10 atoms, 486 k-points): 43 s on 4 vCPUs (AMD EPYC)."]}}